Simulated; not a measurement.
{"formula": "Sc4Mo2Sn3C3", "space_group": "C2/c", "property": "electric field gradients and quadrupole couplings", "method": {"name": "r²SCAN", "program": "dft", "known_error": "In our tests on 74 crystals, 83 quadrupole couplings of various elements lay typically 10% from the measured ones, and within 25% four times in five, though small ones can be far off."}, "notes": ["The gradients are for atoms at rest. Vzz is the tensor's principal value of largest size. A coupling is the size of eQVzz/h, for the isotope's tabulated quadrupole moment Q (Stone, IAEA, INDC(NDS)-0833, 2021). A site's number counts its element's sites in the structure's order.", "Spin–orbit coupling is left out, which can move the gradients at and beside Sn. In our tests it moved some heavy elements' by next to nothing, and Bi's in Bi₂Se₃ by over half."], "caution": "Some of these results are doubtful; see the notes after them.", "values": {"sites": {"Sc1": {"Vzz_1e21_V_per_m2": 1.56, "asymmetry": 0.43, "Vzz_axis": "at 77° to its shortest bond (to C)", "isotope": "45Sc", "quadrupole_coupling_size_MHz": 8.29, "highest_NQR_line_MHz": 1.74}, "Sc2": {"Vzz_1e21_V_per_m2": 1.17, "asymmetry": 0.46, "Vzz_axis": "at 32° to its shortest bond (to C)", "isotope": "45Sc", "quadrupole_coupling_size_MHz": 6.23, "highest_NQR_line_MHz": 1.3}, "Mo": {"Vzz_1e21_V_per_m2": 5.06, "asymmetry": 0.59, "isotope": "95Mo", "quadrupole_coupling_size_MHz": 2.69, "highest_NQR_line_MHz": 0.761}, "Sn1": {"Vzz_1e21_V_per_m2": -27.2, "asymmetry": 0.27}, "Sn2": {"Vzz_1e21_V_per_m2": -28.9, "asymmetry": 0.16}, "C1": {"Vzz_1e21_V_per_m2": -0.93, "asymmetry": 0.87}, "C2": {"Vzz_1e21_V_per_m2": 0.63, "asymmetry": 0.86}}}, "structure": {"cell": {"a": 9.816, "b": 5.716, "c": 14.453, "beta": 102.77}, "sites": [["Sc", "8f", 0.1114, 0.0755, 0.0871], ["Sc", "8f", 0.2174, 0.0884, 0.4128], ["Mo", "8f", 0.0657, 0.4108, 0.926], ["Sn", "4e", 0, 0.8856, 0.25], ["Sn", "8f", 0.1547, 0.4304, 0.249], ["C", "4c", 0.25, 0.25, 0], ["C", "8f", 0.0785, 0.2637, 0.5]], "relaxed_in": "r²SCAN", "starting_structure": "a calculated one from the Open Quantum Materials Database"}, "ground_state": {"method": "r²SCAN", "program": "dft", "energy_above_hull_meV_per_atom": 0, "magnetic_order": "none"}, "notes_on_the_results": {"notes": ["At Mo, Sn1, Sn2, C1 and C2, a coarser mesh of k-points may change the gradient by up to a quarter, or by 0.04 × 10²¹ V/m² where it is small.", "Where the asymmetry is near 1, Vzz's sign and axis say little."]}, "run_times": {"this_property": ["r²SCAN single point with electric field gradients, 2 runs (24 atoms): 17 s (243 k-points) and 35 s (484 k-points) on 16 vCPUs (AMD EPYC)."]}}